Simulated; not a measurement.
{"title": "On bare β-Ga₂O₃(010), HfCl₄ converts the oxide: one Ga atom leaves with Cl ligands, and the rest of the reagent stays", "sort": "conversion", "process": "A model of a step in thermal atomic layer etching. Materials and reagents are varied systematically, so this pair needn't be a known or workable etch.", "surface": "bare β-Ga₂O₃(010). The reacting atom is one of the top Ga atoms, chosen for its low coordination. It starts with 3 O as neighbours.", "notation": "Each energy is that of its equation's right side less the left, so it's negative where energy is released. What isn't in square brackets is a gas.", "series": [{"series": "On oxides, HfCl₄ converts the oxide: a metal atom leaves with Cl ligands, and the rest of the reagent stays", "what_changes": "the surface", "here": "bare β-Ga₂O₃(010)"}, {"series": "On bare β-Ga₂O₃(010), a reagent converts the oxide: one Ga atom leaves with Cl ligands, and the rest of the reagent stays", "what_changes": "the reagent", "here": "HfCl₄"}, {"series": "On bare β-Ga₂O₃(010), MCl₄ converts the oxide: one Ga atom leaves with Cl ligands, and the rest of the reagent stays", "what_changes": "the central atom M", "here": "Hf"}], "method": {"slab": "The slab was cut from the bulk crystal, with 6 planes, of which the lowest 2 are held. Its back is bare and relaxed. For this record DFT relaxed all but the 40 held atoms of the slab's 120 (Ga₄₈O₇₂), in a periodic cell of 11.59 by 12.21 Å at 104° (1.37 nm²) that is 27.5 Å high.", "dft": "Plane-wave PAW DFT in our DFT code, with a cutoff of 570 eV (around which the plane waves fade out), the Γ point alone, Gaussian smearing of 0.02 eV and a dipole correction. Each gas is one molecule in a box, at the same cutoff. Structures were converged on r²SCAN+rVV10's own forces, to 0.03 eV/Å unless a doubt says otherwise, by our optimiser, in which a learned potential only chooses the next point. Each energy is then a single point with a search for lower electronic states, magnetic ones included. The values in HSE06-D3(BJ), rev-vdW-DF2, RPBE and ωB97M-V are such single points on r²SCAN+rVV10's structures, and not those methods' own minima or saddles. RPBE has no dispersion term, so can put a state that dispersion binds, as it does a large adsorbed molecule, far too high.", "search": "Each changed surface was searched with the potential PET-MAD-S 1.6, learned from r²SCAN without spin, with D3(BJ) added, in 432 relaxations from random starts, short hot dynamics, ligands placed anew and hops of anions. Only forms in which every ligand is whole and bonded to some metal atom or the new centre, and no other metal atom has moved by over 1.6 Å, were counted. Those counts include a deeper search, from new starts and with more moves of anions, for the surface with 1 Hf in place of its Ga atom, and 1 Cl adsorbed. Molecules' shapes and spins were searched with the learned potential OrbMol-v2. DFT relaxed the lowest one or few of each, and its own lowest is given. A lower form may exist."}, "known_errors": ["This sort of step hasn't been checked against measurements on surfaces.", "A search with twice the effort and another seed led DFT to a form of one of the changed surfaces over 0.1 eV lower in 11 of 46 repeated cases (by up to 1.33 eV). Those repeats were made without any deeper search. On halides, slabs with 1.5 to 2.1 times the atoms changed 12 cases' energies by 0.076 eV on average (2.1% of their mean size), and by at most 0.22. VASP, on the same structures and where it found the same total moments, changed 26 cases' energies by 0.035 eV on average (1.3% of their mean size), and by at most 0.18. A finer k-mesh changed 24 cases' energies by 0.007 eV on average (0.2% of their mean size), and by at most 0.08.", "With two or more ligands on the atom, one search alone can miss a far lower form. ", "Molecules and crystals passed our check of the changes between like cases, against measured or tabulated enthalpies, which include the vibrations that these energies lack. r²SCAN+rVV10's mean errors, with their shares of the enthalpies' mean size, were 0.17 eV (5%) for 19 sublimations of halides, 0.10 eV (9%) for 13 gaseous dimers and adducts, 0.31 eV (33%) for 9 gas reactions that each exchange two to four F for Cl (half of it from InF₃ alone) and 0.33 eV (35%) for 4 reactions that form gaseous acetylacetonates. In the first two groups its values mostly lie above the enthalpies. On r²SCAN+rVV10's structures the four shares were 4, 8, 50 and 52% in HSE06-D3(BJ); 11, 10, 39 and 46% in rev-vdW-DF2; 43, 42, 41 and 53% in RPBE; 4, 5, 35 and 24% in ωB97M-V.", "Energies are electronic ones, extrapolated to no smearing, with no zero-point, thermal or entropy terms and no spin–orbit coupling. They hold for this slab and coverage, and the slab's size wasn't varied for this case.", "These are differences between minima. No barrier was calculated, nor any decomposition of the ligands, and each gas is the one written molecule, though some would condense or form larger ones.", "A conversion counts from the free reagent and the bare surface, so it includes the binding of all that stays. The merely adsorbed reagent may lie far lower, so a negative value doesn't show that the oxide is etched."], "values": [{"quantity": "energy of the conversion", "definition": "[the starting surface] + HfCl₄ → [the surface with 1 Hf in place of its Ga atom, and 1 Cl adsorbed] + GaCl₃", "eV": {"r²SCAN+rVV10": -2.09, "HSE06-D3(BJ)": -2.39, "rev-vdW-DF2": -2.12, "RPBE": -2.26, "ωB97M-V": -2.32}, "agreement": "The 4 methods with dispersion agree on the sign, and span 0.30 eV, or 14% of r²SCAN+rVV10's value. RPBE, without dispersion, has the same sign as r²SCAN+rVV10."}], "notes": ["In the converted surface, 1 of the surface's own O has changed site. That state's energy includes this, on which the methods can differ much."], "states": {"about": "All of these are r²SCAN+rVV10's, unless a key names another method. An atom's number is its place in the cell, and a bonded neighbour is any atom within about 1.3 times the sum of the covalent radii. A slab's gap and edges are those of the whole thin slab at its k-points, surface states and underside included, so they aren't the material's own. Where a molecule has no bound empty level, its LUMO is a state of its box. The dipole is the whole cell's, and is positive where its positive end is on top. Numbers differ from state to state. Positions are those of the reacting atom, its ligands and their bonded neighbours, or of the atoms around a vacancy, with the vacuum along +z.", "each": [{"state": "the starting surface", "formula": "Ga₄₈O₇₂", "bonded_neighbours_Å": {"Ga104": "O111 1.73, O116 1.79, O98 1.83"}, "bonds_that_tie_it_to_the_surface_Å": {"Ga104": [1.73, 1.79, 1.83]}, "bader_charges_e": {"Ga104": 1.85}, "gap_eV": {"r²SCAN+rVV10": 1.92, "HSE06-D3(BJ)": 3.11}, "band_edges_from_the_vacuum_eV": {"r²SCAN+rVV10": {"highest_filled": -6.41, "lowest_empty": -4.48}, "HSE06-D3(BJ)": {"highest_filled": -7.19, "lowest_empty": -4.08}}, "dipole_e_Å": 0.0, "positions_Å": "O98 4.44 11.78 12.22; Ga104 4.29 10.41 13.43; O111 2.68 9.92 13.80; O116 5.84 9.57 13.76"}, {"state": "HfCl₄", "formula": "HfCl₄", "bonded_neighbours_Å": {"Hf1": "Cl5 2.30, Cl4 2.30, Cl2 2.30, Cl3 2.30"}, "bader_charges_e": {"Hf1": 2.39, "Cl5": -0.6}}, {"state": "the surface with 1 Hf in place of its Ga atom, and 1 Cl adsorbed", "formula": "Ga₄₇HfO₇₂Cl", "other_starts_relaxed_by_dft_lie_higher_by_eV": [0.03, 0.03, 0.48], "bonded_neighbours_Å": {"Hf120": "O110 1.95, O98 1.99, O113 2.00, O115 2.04, O109 2.32"}, "bonds_that_tie_it_to_the_surface_Å": {"Hf120": [1.95, 1.99, 2.0, 2.04, 2.32]}, "ligands'_bonds_to_metal_atoms_Å": ["Cl: Cl121–Ga105 2.11"], "bader_charges_e": {"Hf120": 2.67, "Cl121": -0.58}, "gap_eV": {"r²SCAN+rVV10": 1.81, "HSE06-D3(BJ)": 2.98}, "band_edges_from_the_vacuum_eV": {"r²SCAN+rVV10": {"highest_filled": -6.66, "lowest_empty": -4.84}, "HSE06-D3(BJ)": {"highest_filled": -7.45, "lowest_empty": -4.47}}, "dipole_e_Å": -0.31, "positions_Å": "O98 4.58 11.91 12.01; Ga105 5.83 16.27 13.61; O109 3.51 13.32 13.82; O110 2.89 10.31 13.95; O113 6.11 11.99 14.97; O115 5.77 9.65 13.53; Hf120 4.59 11.27 13.89; Cl121 6.28 15.01 15.25"}, {"state": "GaCl₃", "formula": "GaCl₃", "bonded_neighbours_Å": {"Ga1": "Cl4 2.10, Cl3 2.10, Cl2 2.10"}, "bader_charges_e": {"Ga1": 1.61, "Cl2": -0.54, "Cl3": -0.54, "Cl4": -0.54}, "homo_lumo_gap_eV": {"r²SCAN+rVV10": 5.66, "HSE06-D3(BJ)": 6.61}, "positions_Å": "Ga1 7.93 8.04 7.93; Cl2 7.78 6.52 9.37; Cl3 6.42 9.49 7.78; Cl4 9.58 8.11 6.63"}]}, "run_times": ["r²SCAN+rVV10 relaxation in our DFT code, with the learned potential PET-MAD choosing the steps, 5 runs (120 to 121 atoms): 58 to 185 s each on 16 vCPUs (AMD EPYC, Intel Xeon).", "r²SCAN+rVV10 single point in our DFT code, with a search for lower electronic states, 5 runs (120 to 121 atoms): 66 to 417 s each on 16 vCPUs (AMD EPYC, Intel Xeon).", "search for low forms with the learned potential PET-MAD and D3(BJ), 4 runs (121 to 122 atoms): 894 to 3,178 s each on 16 vCPUs (AMD EPYC, Intel Xeon).", "search for low forms with the learned potential PET-MAD and D3(BJ) (120 atoms): 2,287 s on 32 vCPUs (AMD EPYC).", "rev-vdW-DF2 single point in our DFT code, with a search for lower electronic states, 2 runs (120 to 121 atoms): 42 to 116 s each on 16 vCPUs (AMD EPYC, Intel Xeon).", "RPBE single point in our DFT code, with a search for lower electronic states, 2 runs (120 to 121 atoms): 30 to 84 s each on 16 vCPUs (AMD EPYC, Intel Xeon).", "HSE06-D3(BJ) single point in our DFT code, with a search for lower electronic states (120 atoms): 12 s on one H200.", "ωB97M-V single point in our DFT code, with a search for lower electronic states (120 atoms): 27 s on one H200.", "search for a molecule's low forms with the learned potential OrbMol-v2, 2 runs (4 to 5 atoms): 9 to 20 s each on 8 vCPUs (AMD EPYC, Intel Xeon).", "r²SCAN+rVV10 relaxation of a molecule in our DFT code, with the learned potential OrbMol-v2 choosing the steps, 2 runs (4 to 5 atoms): 17 to 19 s each on 16 vCPUs (AMD EPYC).", "r²SCAN+rVV10 single point of a molecule in our DFT code, with a search for lower electronic states, 2 runs (4 to 5 atoms): 33 to 41 s each on 8 vCPUs (AMD EPYC).", "rev-vdW-DF2 single point of a molecule in our DFT code, with a search for lower electronic states, 2 runs (4 to 5 atoms): 19 to 23 s each on 8 vCPUs (AMD EPYC).", "RPBE single point of a molecule in our DFT code, with a search for lower electronic states, 2 runs (4 to 5 atoms): 12 s each on 8 vCPUs (AMD EPYC).", "HSE06-D3(BJ) single point of a molecule in our DFT code, with a search for lower electronic states (5 atoms): 12 s on one H100.", "ωB97M-V single point of a molecule in our DFT code, with a search for lower electronic states (5 atoms): 16 s on one H200.", "HSE06-D3(BJ) single point in our DFT code, with a search for lower electronic states (121 atoms): 860 s on 16 vCPUs (Intel Xeon).", "ωB97M-V single point in our DFT code, with a search for lower electronic states (121 atoms): 936 s on 16 vCPUs (AMD EPYC).", "HSE06-D3(BJ) single point of a molecule in our DFT code, with a search for lower electronic states (4 atoms): 27 s on 8 vCPUs (AMD EPYC).", "ωB97M-V single point of a molecule in our DFT code, with a search for lower electronic states (4 atoms): 56 s on 8 vCPUs (AMD EPYC)."]}